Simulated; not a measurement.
{"formula": "Rb2GeCl5F", "space_group": "I4mm", "property": "orbital make-up of the electronic states", "method": {"name": "r²SCAN+rVV10, with Löwdin's projections of the states", "program": "our DFT code", "known_error": "In our tests on 61 crystals, our DFT code and VASP agreed within 0.05 eV on a centre and 1 point on a share nine times in ten, but another choice of orbitals often changes a share by 10 to 60% of itself, and typically moves a centre by 0.1 eV, or by 0.3 for an early metal's d and 0.7 for a metal's p."}, "notes": ["Our DFT code projects the states on free atoms' orbitals, made orthogonal by Löwdin's method, and our own script averages over energy, so counts and shares are approximate.", "A shell's centre is the mean energy of the middle 80% of its filled states, over all its element's atoms, and its marks are the means around their 10% and 90% points. Its count includes its share of the bonds, so a formally empty shell has one too.", "What a shell has below the lowest energy that is counted, as in the 2s bands of N, O and F, is left out, so its count can be short.", "Energies are from the valence-band top, and states are counted down to −12 eV, or −17 for Rb 4p and Ge 4s. A shell may have gaps between its marks, so its centre is a mean and needn't be a level. Weight in a distant band can pull a mark far out, and the centre too.", "The shares of the highest filled and the lowest empty state are means over any states that are degenerate with them. Those within 0.3 eV can differ, since a flatter band nearby can outweigh that state.", "The rest of the states lies in shells that aren't named, such as most elements' outer s, or in no orbital, as between the atoms. Most metals' empty p shells aren't projected on, so their neighbours' counts and shares take in part of that weight.", "These states are calculated without spin–orbit coupling, which would split Rb 4p.", "The remaining notes are on the crystal's structure and ground state.", "The gap of a halide in r²SCAN+rVV10 is typically 25 to 35% too narrow, by our tests."], "structure": {"cell": {"a": 6.906, "c": 9.605}, "sites": [["Rb", "4b", 0, 0.5, 0], ["Ge", "2a", 0, 0, 0.2491], ["Cl", "2a", 0, 0, 0.4884], ["Cl", "8c", 0.2363, 0.2363, 0.2482], ["F", "2a", 0, 0, 0.0622]], "relaxed_in": "r²SCAN+rVV10", "starting_structure": "a calculated one from the Alexandria database"}, "values": {"filled_shells": {"Rb 4p": {"electrons_per_atom": 6.0, "centre_eV": -8.49, "lower_mark_eV": -8.5, "upper_mark_eV": -8.4}, "Ge 4s": {"electrons_per_atom": 1.0, "centre_eV": -8.84, "lower_mark_eV": -15.0, "upper_mark_eV": -7.0}, "Ge 4p": {"electrons_per_atom": 1.1, "centre_eV": -3.96, "lower_mark_eV": -4.4, "upper_mark_eV": -2.5}, "Cl 3p": {"electrons_per_atom": 5.5, "centre_eV": -1.45, "lower_mark_eV": -3.6, "upper_mark_eV": -0.4}, "F 2p": {"electrons_per_atom": 5.6, "centre_eV": -3.22, "lower_mark_eV": -5.2, "upper_mark_eV": -1.6}}, "shares_within_0.3_eV_of_the_valence_band_top_percent": {"Cl 3p": 99, "the rest": 1}, "shares_within_0.3_eV_of_the_conduction_band_bottom_percent": {"Cl 3p": 42, "Ge 4s": 38, "F 2p": 5, "Ge 4p": 1, "the rest": 14}, "shares_of_the_highest_filled_state_percent": {"Cl 3p": 100}, "shares_of_the_lowest_empty_state_percent": {"Cl 3p": 41, "Ge 4s": 38, "F 2p": 5, "Ge 4p": 1, "the rest": 16}}, "ground_state": {"method": "r²SCAN+rVV10", "program": "our DFT code", "energy_above_hull_meV_per_atom": 21, "magnetic_order": "none"}, "notes_on_the_results": {"notes": ["The highest energy at which Rb 4p holds most of the states is −8.41 eV, and the next band begins 0.85 eV above that."]}, "run_times": {"this_property": ["Our DFT code, r²SCAN+rVV10 single point with density of states (9 atoms, 5×5×5 k-mesh, 12×12×12 k-mesh for the density of states): 31 s on 16 vCPUs (Intel Xeon)."]}}